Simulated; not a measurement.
{"formula": "Au2S", "space_group": "Cmcm", "property": "band gap", "method": {"name": "HSE06, without phonons or spin–orbit coupling, but for the values that name the coupling", "program": "dft", "known_error": "In our tests on 27 semiconductors to which it gave under 1 eV, HSE06 missed the measured gap by 0.2 eV on average."}, "notes": ["HSE06's band edges were sought on its k-mesh, at points where the ground state's bands lie at or near their edges, and where its own levels pointed to a narrower gap. So a place that symmetry doesn't fix is usually taken from those bands, and is only rough.", "The change that spin–orbit coupling makes to the gap is from HSE06 made self-consistent with it.", "In our tests on 16 gaps under 4 eV, HSE06 with the coupling was 0.2 eV narrower than measured on average, and it can be 1 eV narrower in an ionic crystal.", "Coordinates of k are in the reciprocal axes of the conventional cell."], "structure": {"cell": {"a": 4.496, "b": 8.749, "c": 7.28}, "sites": [["Au", "4a", 0, 0, 0], ["Au", "4c", 0, 0.2606, 0.25], ["S", "4c", 0, 0.8361, 0.25]], "relaxed_in": "r²SCAN", "starting_structure": "a calculated one from the Alexandria database"}, "values": {"band_gap_eV": 0.95, "gap_type": "indirect", "valence_top_at": "near k = (0.14, 0, 0)", "conduction_bottom_at": "Γ", "least_direct_gap_eV": 1.12, "least_direct_gap_at": "Γ", "band_gap_with_spin_orbit_eV": 0.87, "least_direct_gap_with_spin_orbit_eV": 1.02}, "ground_state": {"method": "r²SCAN", "program": "dft", "energy_above_hull_meV_per_atom": 78, "band_gap_eV": 0.46, "band_gap_with_spin_orbit_eV": 0.41, "magnetic_order": "none"}, "notes_on_the_results": {"notes": ["At their nearest, the two edges' k-points lie 0.19 Å⁻¹ apart.", "The remaining notes are on the crystal's structure and ground state.", "The crystal lies 78 meV per atom above another structure of this formula, a measured one (COD 1510461) in space group Pn-3m."]}, "run_times": {"this_property": ["HSE06 single point with band energies, 2 runs (6 atoms, bands at 2 k-points): 12 s (32 k-points) and 18 s (108 k-points) on 16 vCPUs (AMD EPYC).", "HSE06+SOC single point with band energies (6 atoms, 32 k-points, bands at 2 k-points): 42 s on 16 vCPUs (AMD EPYC).", "Together these used 19 vCPU-minutes."]}}